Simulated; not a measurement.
{"material": "amorphous Zr₀.₈Hf₀.₂O₂ on GaN", "family": "amorphous insulators on GaN and silicon carbide", "design": {"channel": "GaN", "host": "Zr", "guest": "Hf", "share": 0.2, "nitrogen": 0}, "what": "one periodic stack of amorphous Zr₀.₈Hf₀.₂O₂ and GaN(0001), with two interfaces", "formula": "Ga120Hf7Zr28H18N120O79", "method": "Quenched from the melt with the learned potential PET-MAD, and partly relaxed in r²SCAN with the channel's inner planes held. The barriers use this stack's line-up, HSE06 edges for the channel, and dielectric-dependent PBE0 edges for the vibrating glass. The channel is two mirrored halves, whose backs are capped with hydrogen and face each other across a gap.", "check_against_measurements": {"summary": "Barriers for holes were compared with 18 photoemission values from three groups, mostly of simple oxides on GaN. A change of insulator within one group's values was 0.63 eV off, against 1.03 eV for predicting no change, but among the metal oxides alone it was hardly better than predicting no change. Barriers for electrons failed the same check (1.6 eV off, no better than no change), and oxynitrides, the interface's own dipole and the other properties are unchecked.", "properties": {"barrier for holes": {"bar": "missed, with an error in a change of 0.63 eV, where 0.5 was allowed and predicting no change gives 1.03", "least_change_taken_as_resolved": "0.65 eV"}}, "failed": {"barrier for electrons": "an error in a change of 1.63 eV, against a bar of 0.50 and 1.60 for predicting no change"}}, "caveats": ["The hybrid's gaps of these glasses can miss those of real films by about 2 eV either way. Silica's is 9.9 eV against a measured 8.9 (Afanas'ev and Stesmans, 2000), and MgO's barriers on GaN are 2.3 eV for holes and 0.1 for electrons, against a measured 1.2 and 2.8 (Supardan and colleagues, 2019)."], "caution": "Some of these results are doubtful; see the notes after them.", "against_photoemission": "This very pair wasn't compared. In the check's ZrO₂ on GaN, the insulator's conduction edge over the channel's valence edge is 0.32 eV below one group's measured value, and the barrier for holes is 0.75 eV above one group's measured value. This design may miss by another amount.", "quench_ps": 13.8, "barriers_ev": {"electrons": 1.036, "holes": 1.333}, "r2scan_gap_at_one_k_point_ev": 2.405, "largest_force_left_ev_angstrom": 0.09, "structure_from_learned_potential": {"lattice_angstrom": [[9.567, 5.524, 0.0], [-9.567, 5.524, 0.0], [0.0, 0.0, 44.566]], "sites_fractional": [["Ga", 0.9943, 0.5012, 0.6302], ["Ga", 0.1639, 0.8341, 0.6328], ["Ga", 0.9941, 0.9959, 0.6309], ["Ga", 0.1667, 0.3349, 0.6279], ["Ga", 0.3316, 0.6686, 0.6298], ["Ga", 0.3291, 0.1645, 0.63], ["Ga", 0.5002, 0.5022, 0.6282], ["Ga", 0.662, 0.8326, 0.6284], ["Ga", 0.4989, 0.0008, 0.6282], ["Ga", 0.6656, 0.3345, 0.6276], ["Ga", 0.8295, 0.6674, 0.629], ["Ga", 0.8354, 0.17, 0.6306], ["N", 0.1641, 0.6685, 0.6165], ["N", 0.3294, 0.9976, 0.6156], ["N", 0.1618, 0.1629, 0.6159], ["N", 0.3325, 0.5033, 0.6144], ["N", 0.4967, 0.8336, 0.6146], ["N", 0.4955, 0.3311, 0.615], ["N", 0.6661, 0.6691, 0.614], ["N", 0.8314, 0.0008, 0.6158], ["N", 0.6678, 0.1674, 0.6151], ["N", 0.8302, 0.5019, 0.6145], ["N", 0.999, 0.8323, 0.616], ["N", 0.9999, 0.3378, 0.6151], ["Ga", 0.1664, 0.6674, 0.5722], ["Ga", 0.332, 0.999, 0.5717], ["Ga", 0.1659, 0.1656, 0.5717], ["Ga", 0.3333, 0.5009, 0.5711], ["Ga", 0.4994, 0.8329, 0.571], ["Ga", 0.499, 0.3327, 0.5712], ["Ga", 0.6669, 0.667, 0.5708], ["Ga", 0.8336, 0.0004, 0.5718], ["Ga", 0.6674, 0.1666, 0.5713], ["Ga", 0.8335, 0.5006, 0.571], ["Ga", 0.0006, 0.8333, 0.572], ["Ga", 0.9998, 0.3343, 0.5715], ["N", 0.0, 0.5, 0.5569], ["N", 0.1667, 0.8333, 0.5569], ["N", 0.0, 0.0, 0.5569], ["N", 0.1667, 0.3333, 0.5569], ["N", 0.3333, 0.6667, 0.5569], ["N", 0.3333, 0.1667, 0.5569], ["N", 0.5, 0.5, 0.5569], ["N", 0.6667, 0.8333, 0.5569], ["N", 0.5, 0.0, 0.5569], ["N", 0.6667, 0.3333, 0.5569], ["N", 0.8333, 0.6667, 0.5569], ["N", 0.8333, 0.1667, 0.5569], ["Ga", 0.0, 0.5, 0.513], ["Ga", 0.1667, 0.8333, 0.513], ["Ga", 0.0, 0.0, 0.513], ["Ga", 0.1667, 0.3333, 0.513], ["Ga", 0.3333, 0.6667, 0.513], ["Ga", 0.3333, 0.1667, 0.513], ["Ga", 0.5, 0.5, 0.513], ["Ga", 0.6667, 0.8333, 0.513], ["Ga", 0.5, 0.0, 0.513], ["Ga", 0.6667, 0.3333, 0.513], ["Ga", 0.8333, 0.6667, 0.513], ["Ga", 0.8333, 0.1667, 0.513], ["N", 0.1667, 0.6667, 0.4987], ["N", 0.3333, 1.0, 0.4987], ["N", 0.1667, 0.1667, 0.4987], ["N", 0.3333, 0.5, 0.4987], ["N", 0.5, 0.8333, 0.4987], ["N", 0.5, 0.3333, 0.4987], ["N", 0.6667, 0.6667, 0.4987], ["N", 0.8333, 1.0, 0.4987], ["N", 0.6667, 0.1667, 0.4987], ["N", 0.8333, 0.5, 0.4987], ["N", 0.0, 0.8333, 0.4987], ["N", 1.0, 0.3333, 0.4987], ["Ga", 0.1667, 0.6667, 0.4547], ["Ga", 0.3333, 1.0, 0.4547], ["Ga", 0.1667, 0.1667, 0.4547], ["Ga", 0.3333, 0.5, 0.4547], ["Ga", 0.5, 0.8333, 0.4547], ["Ga", 0.5, 0.3333, 0.4547], ["Ga", 0.6667, 0.6667, 0.4547], ["Ga", 0.8333, 1.0, 0.4547], ["Ga", 0.6667, 0.1667, 0.4547], ["Ga", 0.8333, 0.5, 0.4547], ["Ga", 0.0, 0.8333, 0.4547], ["Ga", 1.0, 0.3333, 0.4547], ["N", 0.0, 0.5, 0.4404], ["N", 0.1667, 0.8333, 0.4404], ["N", 0.0, 0.0, 0.4404], ["N", 0.1667, 0.3333, 0.4404], ["N", 0.3333, 0.6667, 0.4404], ["N", 0.3333, 0.1667, 0.4404], ["N", 0.5, 0.5, 0.4404], ["N", 0.6667, 0.8333, 0.4404], ["N", 0.5, 0.0, 0.4404], ["N", 0.6667, 0.3333, 0.4404], ["N", 0.8333, 0.6667, 0.4404], ["N", 0.8333, 0.1667, 0.4404], ["Ga", 0.0, 0.5, 0.3965], ["Ga", 0.1667, 0.8333, 0.3965], ["Ga", 0.0, 0.0, 0.3965], ["Ga", 0.1667, 0.3333, 0.3965], ["Ga", 0.3333, 0.6667, 0.3965], ["Ga", 0.3333, 0.1667, 0.3965], ["Ga", 0.5, 0.5, 0.3965], ["Ga", 0.6667, 0.8333, 0.3965], ["Ga", 0.5, 0.0, 0.3965], ["Ga", 0.6667, 0.3333, 0.3965], ["Ga", 0.8333, 0.6667, 0.3965], ["Ga", 0.8333, 0.1667, 0.3965], ["N", 0.1667, 0.6667, 0.3821], ["N", 0.3333, 1.0, 0.3821], ["N", 0.1667, 0.1667, 0.3821], ["N", 0.3333, 0.5, 0.3821], ["N", 0.5, 0.8333, 0.3821], ["N", 0.5, 0.3333, 0.3821], ["N", 0.6667, 0.6667, 0.3821], ["N", 0.8333, 1.0, 0.3821], ["N", 0.6667, 0.1667, 0.3821], ["N", 0.8333, 0.5, 0.3821], ["N", 0.0, 0.8333, 0.3821], ["N", 1.0, 0.3333, 0.3821], ["H", 0.3333, 1.0, 0.3592], ["H", 0.1667, 0.1667, 0.3592], ["H", 0.3333, 0.5, 0.3592], ["H", 0.5, 0.8333, 0.3592], ["H", 0.6667, 0.6667, 0.3592], ["H", 0.6667, 0.1667, 0.3592], ["H", 0.8333, 0.5, 0.3592], ["H", 0.0, 0.8333, 0.3592], ["H", 1.0, 0.3333, 0.3592], ["Ga", 0.0024, 0.4967, 0.999], ["Ga", 0.1635, 0.8312, 0.0001], ["Ga", 0.0063, 0.9991, 0.0032], ["Ga", 0.17, 0.3314, 0.9988], ["Ga", 0.3364, 0.6657, 0.002], ["Ga", 0.3377, 0.1714, 0.997], ["Ga", 0.5012, 0.499, 0.9995], ["Ga", 0.672, 0.8334, 0.0035], ["Ga", 0.4991, 0.997, 0.0001], ["Ga", 0.6715, 0.3301, 0.9991], ["Ga", 0.8341, 0.6645, 0.9996], ["Ga", 0.8375, 0.1625, 0.999], ["N", 0.168, 0.6653, 0.014], ["N", 0.3318, 0.0013, 0.0132], ["N", 0.1741, 0.1695, 0.0142], ["N", 0.3338, 0.4975, 0.0144], ["N", 0.503, 0.8336, 0.0153], ["N", 0.5047, 0.3341, 0.0134], ["N", 0.6674, 0.6628, 0.0147], ["N", 0.838, 0.0002, 0.0158], ["N", 0.6697, 0.1611, 0.0139], ["N", 0.8363, 0.4978, 0.0135], ["N", 0.9994, 0.8283, 0.0156], ["N", 0.0028, 0.33, 0.0138], ["Ga", 0.1662, 0.6662, 0.058], ["Ga", 0.3328, 0.0008, 0.0575], ["Ga", 0.1689, 0.1681, 0.0581], ["Ga", 0.3332, 0.4991, 0.0582], ["Ga", 0.5003, 0.834, 0.0588], ["Ga", 0.5005, 0.3331, 0.0574], ["Ga", 0.6668, 0.6653, 0.0584], ["Ga", 0.8342, 0.0011, 0.059], ["Ga", 0.6675, 0.1659, 0.0578], ["Ga", 0.8337, 0.4995, 0.0576], ["Ga", 0.9998, 0.832, 0.0588], ["Ga", 0.0005, 0.3328, 0.0577], ["N", 0.0, 0.5, 0.0726], ["N", 0.1667, 0.8333, 0.0726], ["N", 0.0, 0.0, 0.0726], ["N", 0.1667, 0.3333, 0.0726], ["N", 0.3333, 0.6667, 0.0726], ["N", 0.3333, 0.1667, 0.0726], ["N", 0.5, 0.5, 0.0726], ["N", 0.6667, 0.8333, 0.0726], ["N", 0.5, 0.0, 0.0726], ["N", 0.6667, 0.3333, 0.0726], ["N", 0.8333, 0.6667, 0.0726], ["N", 0.8333, 0.1667, 0.0726], ["Ga", 0.0, 0.5, 0.1166], ["Ga", 0.1667, 0.8333, 0.1166], ["Ga", 0.0, 0.0, 0.1166], ["Ga", 0.1667, 0.3333, 0.1166], ["Ga", 0.3333, 0.6667, 0.1166], ["Ga", 0.3333, 0.1667, 0.1166], ["Ga", 0.5, 0.5, 0.1166], ["Ga", 0.6667, 0.8333, 0.1166], ["Ga", 0.5, 0.0, 0.1166], ["Ga", 0.6667, 0.3333, 0.1166], ["Ga", 0.8333, 0.6667, 0.1166], ["Ga", 0.8333, 0.1667, 0.1166], ["N", 0.1667, 0.6667, 0.1309], ["N", 0.3333, 1.0, 0.1309], ["N", 0.1667, 0.1667, 0.1309], ["N", 0.3333, 0.5, 0.1309], ["N", 0.5, 0.8333, 0.1309], ["N", 0.5, 0.3333, 0.1309], ["N", 0.6667, 0.6667, 0.1309], ["N", 0.8333, 1.0, 0.1309], ["N", 0.6667, 0.1667, 0.1309], ["N", 0.8333, 0.5, 0.1309], ["N", 0.0, 0.8333, 0.1309], ["N", 1.0, 0.3333, 0.1309], ["Ga", 0.1667, 0.6667, 0.1748], ["Ga", 0.3333, 1.0, 0.1748], ["Ga", 0.1667, 0.1667, 0.1748], ["Ga", 0.3333, 0.5, 0.1748], ["Ga", 0.5, 0.8333, 0.1748], ["Ga", 0.5, 0.3333, 0.1748], ["Ga", 0.6667, 0.6667, 0.1748], ["Ga", 0.8333, 1.0, 0.1748], ["Ga", 0.6667, 0.1667, 0.1748], ["Ga", 0.8333, 0.5, 0.1748], ["Ga", 0.0, 0.8333, 0.1748], ["Ga", 1.0, 0.3333, 0.1748], ["N", 0.0, 0.5, 0.1892], ["N", 0.1667, 0.8333, 0.1892], ["N", 0.0, 0.0, 0.1892], ["N", 0.1667, 0.3333, 0.1892], ["N", 0.3333, 0.6667, 0.1892], ["N", 0.3333, 0.1667, 0.1892], ["N", 0.5, 0.5, 0.1892], ["N", 0.6667, 0.8333, 0.1892], ["N", 0.5, 0.0, 0.1892], ["N", 0.6667, 0.3333, 0.1892], ["N", 0.8333, 0.6667, 0.1892], ["N", 0.8333, 0.1667, 0.1892], ["Ga", 0.0, 0.5, 0.2331], ["Ga", 0.1667, 0.8333, 0.2331], ["Ga", 0.0, 0.0, 0.2331], ["Ga", 0.1667, 0.3333, 0.2331], ["Ga", 0.3333, 0.6667, 0.2331], ["Ga", 0.3333, 0.1667, 0.2331], ["Ga", 0.5, 0.5, 0.2331], ["Ga", 0.6667, 0.8333, 0.2331], ["Ga", 0.5, 0.0, 0.2331], ["Ga", 0.6667, 0.3333, 0.2331], ["Ga", 0.8333, 0.6667, 0.2331], ["Ga", 0.8333, 0.1667, 0.2331], ["N", 0.1667, 0.6667, 0.2475], ["N", 0.3333, 1.0, 0.2475], ["N", 0.1667, 0.1667, 0.2475], ["N", 0.3333, 0.5, 0.2475], ["N", 0.5, 0.8333, 0.2475], ["N", 0.5, 0.3333, 0.2475], ["N", 0.6667, 0.6667, 0.2475], ["N", 0.8333, 1.0, 0.2475], ["N", 0.6667, 0.1667, 0.2475], ["N", 0.8333, 0.5, 0.2475], ["N", 0.0, 0.8333, 0.2475], ["N", 1.0, 0.3333, 0.2475], ["H", 0.3333, 1.0, 0.2704], ["H", 0.1667, 0.1667, 0.2704], ["H", 0.3333, 0.5, 0.2704], ["H", 0.5, 0.8333, 0.2704], ["H", 0.6667, 0.6667, 0.2704], ["H", 0.6667, 0.1667, 0.2704], ["H", 0.8333, 0.5, 0.2704], ["H", 0.0, 0.8333, 0.2704], ["H", 1.0, 0.3333, 0.2704], ["Zr", 0.4894, 0.6894, 0.8669], ["O", 0.8033, 0.6642, 0.6708], ["O", 0.6721, 0.1595, 0.9023], ["O", 0.3261, 0.138, 0.6717], ["O", 0.1463, 0.8045, 0.9581], ["Zr", 0.448, 0.3132, 0.7565], ["Zr", 0.2893, 0.0984, 0.8174], ["O", 0.3769, 0.9784, 0.9048], ["O", 0.4722, 0.1047, 0.8381], ["O", 0.2357, 0.1857, 0.7782], ["O", 0.5037, 0.8938, 0.7713], ["O", 0.0626, 0.2762, 0.7873], ["Zr", 0.5263, 0.6954, 0.9358], ["O", 0.3642, 0.6893, 0.9605], ["O", 0.1551, 0.8334, 0.6756], ["O", 0.4567, 0.144, 0.7813], ["Zr", 0.3528, 0.4956, 0.6953], ["O", 0.8376, 0.5834, 0.8928], ["O", 0.5507, 0.3171, 0.9024], ["O", 0.9322, 0.3975, 0.896], ["O", 0.2615, 0.8907, 0.7992], ["O", 0.3815, 0.3812, 0.7238], ["O", 0.9823, 0.9216, 0.7859], ["O", 0.1798, 0.3297, 0.9561], ["O", 0.8512, 0.0528, 0.8434], ["Zr", 0.5095, 0.1775, 0.6946], ["O", 0.7636, 0.2534, 0.8457], ["O", 0.9796, 0.8889, 0.9083], ["O", 0.0086, 0.4724, 0.9581], ["O", 0.6904, 0.9102, 0.7244], ["O", 0.1856, 0.341, 0.6689], ["Zr", 0.8704, 0.9711, 0.937], ["Zr", 0.3076, 0.8087, 0.934], ["Zr", 0.0224, 0.2731, 0.7001], ["O", 0.3209, 0.8009, 0.7233], ["Zr", 0.9012, 0.2249, 0.8175], ["O", 0.2326, 0.1953, 0.8987], ["Zr", 0.3363, 0.3562, 0.9255], ["O", 0.2861, 0.7132, 0.8516], ["O", 0.2646, 0.6006, 0.7884], ["Hf", 0.6219, 0.2671, 0.8128], ["O", 0.5075, 0.0088, 0.67], ["Hf", 0.3723, 0.9272, 0.8627], ["O", 0.2143, 0.9761, 0.8559], ["O", 0.3953, 0.5313, 0.8375], ["Hf", 0.8618, 0.6586, 0.85], ["O", 0.8399, 0.6679, 0.9584], ["O", 0.4831, 0.5136, 0.9581], ["Hf", 0.2442, 0.3614, 0.8127], ["Hf", 0.1383, 0.6549, 0.6996], ["Zr", 0.1613, 0.6816, 0.8089], ["O", 0.6894, 0.8377, 0.9618], ["Zr", 0.0771, 0.0516, 0.8748], ["O", 0.4179, 0.3105, 0.8222], ["Zr", 0.0105, 0.3315, 0.9326], ["O", 0.6167, 0.7323, 0.7935], ["O", 0.4762, 0.5525, 0.9012], ["O", 0.6153, 0.3458, 0.724], ["O", 0.9769, 0.5227, 0.671], ["O", 0.3682, 0.21, 0.9548], ["Hf", 0.1169, 0.5324, 0.8755], ["O", 0.8711, 0.1496, 0.9572], ["Zr", 0.5082, 0.8584, 0.6991], ["O", 0.6258, 0.4171, 0.784], ["Zr", 0.4492, 0.6858, 0.768], ["O", 0.4131, 0.7467, 0.905], ["Zr", 0.5137, 0.1675, 0.9334], ["O", 0.9363, 0.1139, 0.9009], ["O", 0.4997, 0.5152, 0.6685], ["O", 0.0863, 0.3974, 0.8376], ["O", 0.147, 0.4797, 0.7124], ["O", 0.6927, 0.4467, 0.8426], ["Zr", 0.792, 0.8186, 0.6989], ["O", 0.1519, 0.1689, 0.8354], ["O", 0.6659, 0.2912, 0.9593], ["O", 0.6873, 0.8647, 0.9042], ["O", 0.8074, 0.6745, 0.805], ["O", 0.555, 0.9083, 0.857], ["O", 0.758, 0.654, 0.7283], ["O", 0.8727, 0.1928, 0.6708], ["O", 0.941, 0.8662, 0.8481], ["Zr", 0.5779, 0.5347, 0.8137], ["O", 0.8276, 0.0311, 0.7865], ["Zr", 0.9387, 0.7416, 0.7582], ["O", 0.3326, 0.6815, 0.6722], ["Zr", 0.0292, 0.1034, 0.7609], ["O", 0.9005, 0.1782, 0.7373], ["O", 0.6679, 0.6954, 0.8489], ["Zr", 0.781, 0.5111, 0.6999], ["O", 0.4164, 0.4739, 0.7806], ["O", 0.4636, 0.6675, 0.7236], ["O", 0.6481, 0.8322, 0.67], ["O", 0.749, 0.221, 0.788], ["O", 0.145, 0.8798, 0.7405], ["Hf", 0.7305, 0.0389, 0.8805], ["Zr", 0.8132, 0.8696, 0.8142], ["O", 0.6655, 0.3378, 0.6692], ["Zr", 0.7048, 0.0606, 0.7546], ["O", 0.9775, 0.9622, 0.6726], ["Zr", 0.9754, 0.7207, 0.9267], ["O", 0.3509, 0.1117, 0.7273], ["O", 0.554, 0.0556, 0.7253], ["O", 0.9637, 0.6105, 0.7233], ["O", 0.1184, 0.1661, 0.7185], ["O", 0.0139, 0.6392, 0.7807], ["O", 0.4625, 0.981, 0.9589], ["O", 0.1857, 0.4354, 0.9034], ["Zr", 0.1491, 0.0018, 0.7026], ["O", 0.0136, 0.6119, 0.8442], ["Zr", 0.353, 0.9544, 0.7551], ["Zr", 0.7312, 0.362, 0.8835], ["O", 0.1337, 0.69, 0.9052], ["O", 0.0165, 0.9916, 0.9629], ["O", 0.9489, 0.9157, 0.7291]]}, "structure_after_r2scan": {"lattice_angstrom": [[9.567, 5.524, 0.0], [-9.567, 5.524, 0.0], [0.0, 0.0, 44.566]], "sites_fractional": [["Ga", 0.9941, 0.5021, 0.6303], ["Ga", 0.1632, 0.8347, 0.6326], ["Ga", 0.9935, 0.9963, 0.6308], ["Ga", 0.1663, 0.3356, 0.628], ["Ga", 0.3309, 0.6694, 0.6298], ["Ga", 0.3285, 0.1648, 0.6299], ["Ga", 0.4997, 0.5023, 0.6285], ["Ga", 0.6612, 0.8331, 0.6284], ["Ga", 0.4983, 0.0017, 0.6281], ["Ga", 0.6655, 0.3349, 0.6277], ["Ga", 0.829, 0.6681, 0.629], ["Ga", 0.8351, 0.1704, 0.6307], ["N", 0.1636, 0.6692, 0.6164], ["N", 0.3289, 0.9982, 0.6155], ["N", 0.1613, 0.1637, 0.6159], ["N", 0.3324, 0.5039, 0.6146], ["N", 0.4962, 0.8344, 0.6146], ["N", 0.4953, 0.3315, 0.6151], ["N", 0.6651, 0.6693, 0.6141], ["N", 0.8308, 0.0011, 0.6158], ["N", 0.6678, 0.1681, 0.6152], ["N", 0.8298, 0.5026, 0.6146], ["N", 0.9985, 0.8331, 0.6159], ["N", 0.9994, 0.3382, 0.6152], ["Ga", 0.1663, 0.6675, 0.5722], ["Ga", 0.332, 0.9991, 0.5717], ["Ga", 0.1658, 0.1657, 0.5717], ["Ga", 0.3333, 0.5011, 0.5712], ["Ga", 0.4993, 0.8331, 0.5711], ["Ga", 0.499, 0.3328, 0.5713], ["Ga", 0.6668, 0.6671, 0.5709], ["Ga", 0.8335, 0.0005, 0.5718], ["Ga", 0.6674, 0.1668, 0.5713], ["Ga", 0.8334, 0.5008, 0.5711], ["Ga", 0.0005, 0.8334, 0.5719], ["Ga", 0.9997, 0.3343, 0.5716], ["N", 0.0, 0.5, 0.5569], ["N", 0.1667, 0.8333, 0.5569], ["N", 0.0, 0.0, 0.5569], ["N", 0.1667, 0.3333, 0.5569], ["N", 0.3333, 0.6667, 0.5569], ["N", 0.3333, 0.1667, 0.5569], ["N", 0.5, 0.5, 0.5569], ["N", 0.6667, 0.8333, 0.5569], ["N", 0.5, 0.0, 0.5569], ["N", 0.6667, 0.3333, 0.5569], ["N", 0.8333, 0.6667, 0.5569], ["N", 0.8333, 0.1667, 0.5569], ["Ga", 0.0, 0.5, 0.513], ["Ga", 0.1667, 0.8333, 0.513], ["Ga", 0.0, 0.0, 0.513], ["Ga", 0.1667, 0.3333, 0.513], ["Ga", 0.3333, 0.6667, 0.513], ["Ga", 0.3333, 0.1667, 0.513], ["Ga", 0.5, 0.5, 0.513], ["Ga", 0.6667, 0.8333, 0.513], ["Ga", 0.5, 0.0, 0.513], ["Ga", 0.6667, 0.3333, 0.513], ["Ga", 0.8333, 0.6667, 0.513], ["Ga", 0.8333, 0.1667, 0.513], ["N", 0.1667, 0.6667, 0.4987], ["N", 0.3333, 1.0, 0.4987], ["N", 0.1667, 0.1667, 0.4987], ["N", 0.3333, 0.5, 0.4987], ["N", 0.5, 0.8333, 0.4987], ["N", 0.5, 0.3333, 0.4987], ["N", 0.6667, 0.6667, 0.4987], ["N", 0.8333, 1.0, 0.4987], ["N", 0.6667, 0.1667, 0.4987], ["N", 0.8333, 0.5, 0.4987], ["N", 0.0, 0.8333, 0.4987], ["N", 1.0, 0.3333, 0.4987], ["Ga", 0.1667, 0.6667, 0.4547], ["Ga", 0.3333, 1.0, 0.4547], ["Ga", 0.1667, 0.1667, 0.4547], ["Ga", 0.3333, 0.5, 0.4547], ["Ga", 0.5, 0.8333, 0.4547], ["Ga", 0.5, 0.3333, 0.4547], ["Ga", 0.6667, 0.6667, 0.4547], ["Ga", 0.8333, 1.0, 0.4547], ["Ga", 0.6667, 0.1667, 0.4547], ["Ga", 0.8333, 0.5, 0.4547], ["Ga", 0.0, 0.8333, 0.4547], ["Ga", 1.0, 0.3333, 0.4547], ["N", 0.0, 0.5, 0.4404], ["N", 0.1667, 0.8333, 0.4404], ["N", 0.0, 0.0, 0.4404], ["N", 0.1667, 0.3333, 0.4404], ["N", 0.3333, 0.6667, 0.4404], ["N", 0.3333, 0.1667, 0.4404], ["N", 0.5, 0.5, 0.4404], ["N", 0.6667, 0.8333, 0.4404], ["N", 0.5, 0.0, 0.4404], ["N", 0.6667, 0.3333, 0.4404], ["N", 0.8333, 0.6667, 0.4404], ["N", 0.8333, 0.1667, 0.4404], ["Ga", 0.0, 0.5, 0.3965], ["Ga", 0.1667, 0.8333, 0.3965], ["Ga", 0.0, 0.0, 0.3965], ["Ga", 0.1667, 0.3333, 0.3965], ["Ga", 0.3333, 0.6667, 0.3965], ["Ga", 0.3333, 0.1667, 0.3965], ["Ga", 0.5, 0.5, 0.3965], ["Ga", 0.6667, 0.8333, 0.3965], ["Ga", 0.5, 0.0, 0.3965], ["Ga", 0.6667, 0.3333, 0.3965], ["Ga", 0.8333, 0.6667, 0.3965], ["Ga", 0.8333, 0.1667, 0.3965], ["N", 0.1667, 0.6667, 0.3821], ["N", 0.3333, 1.0, 0.3821], ["N", 0.1667, 0.1667, 0.3821], ["N", 0.3333, 0.5, 0.3821], ["N", 0.5, 0.8333, 0.3821], ["N", 0.5, 0.3333, 0.3821], ["N", 0.6667, 0.6667, 0.3821], ["N", 0.8333, 1.0, 0.3821], ["N", 0.6667, 0.1667, 0.3821], ["N", 0.8333, 0.5, 0.3821], ["N", 0.0, 0.8333, 0.3821], ["N", 1.0, 0.3333, 0.3821], ["H", 0.3333, 1.0, 0.3592], ["H", 0.1667, 0.1667, 0.3592], ["H", 0.3333, 0.5, 0.3592], ["H", 0.5, 0.8333, 0.3592], ["H", 0.6667, 0.6667, 0.3592], ["H", 0.6667, 0.1667, 0.3592], ["H", 0.8333, 0.5, 0.3592], ["H", 0.0, 0.8333, 0.3592], ["H", 1.0, 0.3333, 0.3592], ["Ga", 0.0026, 0.4972, 0.999], ["Ga", 0.1637, 0.8319, 0.0001], ["Ga", 0.006, 0.9994, 0.003], ["Ga", 0.1701, 0.3322, 0.9986], ["Ga", 0.3368, 0.6668, 0.002], ["Ga", 0.3382, 0.1725, 0.997], ["Ga", 0.5016, 0.5003, 0.9994], ["Ga", 0.6723, 0.8343, 0.0035], ["Ga", 0.4992, 0.9978, 0.0001], ["Ga", 0.6714, 0.3306, 0.9992], ["Ga", 0.8344, 0.6647, 0.9997], ["Ga", 0.8378, 0.1635, 0.9991], ["N", 0.1683, 0.666, 0.014], ["N", 0.332, 0.0022, 0.0132], ["N", 0.1742, 0.1701, 0.0141], ["N", 0.334, 0.4984, 0.0143], ["N", 0.5035, 0.8346, 0.0153], ["N", 0.505, 0.3352, 0.0134], ["N", 0.6679, 0.6639, 0.0147], ["N", 0.8384, 0.001, 0.0158], ["N", 0.6699, 0.1618, 0.0139], ["N", 0.8366, 0.4981, 0.0136], ["N", 0.9997, 0.829, 0.0156], ["N", 0.0033, 0.3309, 0.0138], ["Ga", 0.1662, 0.6663, 0.058], ["Ga", 0.3328, 0.001, 0.0575], ["Ga", 0.1689, 0.1682, 0.0579], ["Ga", 0.3331, 0.4992, 0.0581], ["Ga", 0.5004, 0.8341, 0.0588], ["Ga", 0.5006, 0.3334, 0.0574], ["Ga", 0.6668, 0.6654, 0.0584], ["Ga", 0.8342, 0.0011, 0.059], ["Ga", 0.6674, 0.1659, 0.0578], ["Ga", 0.8338, 0.4996, 0.0576], ["Ga", 0.9997, 0.8321, 0.0587], ["Ga", 0.0006, 0.3329, 0.0577], ["N", 0.0, 0.5, 0.0726], ["N", 0.1667, 0.8333, 0.0726], ["N", 0.0, 0.0, 0.0726], ["N", 0.1667, 0.3333, 0.0726], ["N", 0.3333, 0.6667, 0.0726], ["N", 0.3333, 0.1667, 0.0726], ["N", 0.5, 0.5, 0.0726], ["N", 0.6667, 0.8333, 0.0726], ["N", 0.5, 0.0, 0.0726], ["N", 0.6667, 0.3333, 0.0726], ["N", 0.8333, 0.6667, 0.0726], ["N", 0.8333, 0.1667, 0.0726], ["Ga", 0.0, 0.5, 0.1166], ["Ga", 0.1667, 0.8333, 0.1166], ["Ga", 0.0, 0.0, 0.1166], ["Ga", 0.1667, 0.3333, 0.1166], ["Ga", 0.3333, 0.6667, 0.1166], ["Ga", 0.3333, 0.1667, 0.1166], ["Ga", 0.5, 0.5, 0.1166], ["Ga", 0.6667, 0.8333, 0.1166], ["Ga", 0.5, 0.0, 0.1166], ["Ga", 0.6667, 0.3333, 0.1166], ["Ga", 0.8333, 0.6667, 0.1166], ["Ga", 0.8333, 0.1667, 0.1166], ["N", 0.1667, 0.6667, 0.1309], ["N", 0.3333, 1.0, 0.1309], ["N", 0.1667, 0.1667, 0.1309], ["N", 0.3333, 0.5, 0.1309], ["N", 0.5, 0.8333, 0.1309], ["N", 0.5, 0.3333, 0.1309], ["N", 0.6667, 0.6667, 0.1309], ["N", 0.8333, 1.0, 0.1309], ["N", 0.6667, 0.1667, 0.1309], ["N", 0.8333, 0.5, 0.1309], ["N", 0.0, 0.8333, 0.1309], ["N", 1.0, 0.3333, 0.1309], ["Ga", 0.1667, 0.6667, 0.1748], ["Ga", 0.3333, 1.0, 0.1748], ["Ga", 0.1667, 0.1667, 0.1748], ["Ga", 0.3333, 0.5, 0.1748], ["Ga", 0.5, 0.8333, 0.1748], ["Ga", 0.5, 0.3333, 0.1748], ["Ga", 0.6667, 0.6667, 0.1748], ["Ga", 0.8333, 1.0, 0.1748], ["Ga", 0.6667, 0.1667, 0.1748], ["Ga", 0.8333, 0.5, 0.1748], ["Ga", 0.0, 0.8333, 0.1748], ["Ga", 1.0, 0.3333, 0.1748], ["N", 0.0, 0.5, 0.1892], ["N", 0.1667, 0.8333, 0.1892], ["N", 0.0, 0.0, 0.1892], ["N", 0.1667, 0.3333, 0.1892], ["N", 0.3333, 0.6667, 0.1892], ["N", 0.3333, 0.1667, 0.1892], ["N", 0.5, 0.5, 0.1892], ["N", 0.6667, 0.8333, 0.1892], ["N", 0.5, 0.0, 0.1892], ["N", 0.6667, 0.3333, 0.1892], ["N", 0.8333, 0.6667, 0.1892], ["N", 0.8333, 0.1667, 0.1892], ["Ga", 0.0, 0.5, 0.2331], ["Ga", 0.1667, 0.8333, 0.2331], ["Ga", 0.0, 0.0, 0.2331], ["Ga", 0.1667, 0.3333, 0.2331], ["Ga", 0.3333, 0.6667, 0.2331], ["Ga", 0.3333, 0.1667, 0.2331], ["Ga", 0.5, 0.5, 0.2331], ["Ga", 0.6667, 0.8333, 0.2331], ["Ga", 0.5, 0.0, 0.2331], ["Ga", 0.6667, 0.3333, 0.2331], ["Ga", 0.8333, 0.6667, 0.2331], ["Ga", 0.8333, 0.1667, 0.2331], ["N", 0.1667, 0.6667, 0.2475], ["N", 0.3333, 1.0, 0.2475], ["N", 0.1667, 0.1667, 0.2475], ["N", 0.3333, 0.5, 0.2475], ["N", 0.5, 0.8333, 0.2475], ["N", 0.5, 0.3333, 0.2475], ["N", 0.6667, 0.6667, 0.2475], ["N", 0.8333, 1.0, 0.2475], ["N", 0.6667, 0.1667, 0.2475], ["N", 0.8333, 0.5, 0.2475], ["N", 0.0, 0.8333, 0.2475], ["N", 1.0, 0.3333, 0.2475], ["H", 0.3333, 1.0, 0.2704], ["H", 0.1667, 0.1667, 0.2704], ["H", 0.3333, 0.5, 0.2704], ["H", 0.5, 0.8333, 0.2704], ["H", 0.6667, 0.6667, 0.2704], ["H", 0.6667, 0.1667, 0.2704], ["H", 0.8333, 0.5, 0.2704], ["H", 0.0, 0.8333, 0.2704], ["H", 1.0, 0.3333, 0.2704], ["Zr", 0.488, 0.6916, 0.8668], ["O", 0.8034, 0.6674, 0.6707], ["O", 0.6719, 0.1631, 0.9024], ["O", 0.3248, 0.1396, 0.6716], ["O", 0.1458, 0.805, 0.9583], ["Zr", 0.4435, 0.3153, 0.7562], ["Zr", 0.2884, 0.1004, 0.8173], ["O", 0.3769, 0.9808, 0.9048], ["O", 0.471, 0.1076, 0.8382], ["O", 0.2331, 0.1847, 0.7783], ["O", 0.5022, 0.896, 0.7706], ["O", 0.0618, 0.2767, 0.7879], ["Zr", 0.5265, 0.6983, 0.9356], ["O", 0.3654, 0.6932, 0.9606], ["O", 0.1539, 0.835, 0.6753], ["O", 0.4554, 0.1467, 0.7814], ["Zr", 0.3522, 0.5003, 0.695], ["O", 0.8354, 0.586, 0.8927], ["O", 0.5499, 0.3204, 0.9028], ["O", 0.9311, 0.4013, 0.8963], ["O", 0.2601, 0.8949, 0.7992], ["O", 0.3751, 0.3864, 0.7246], ["O", 0.9782, 0.9234, 0.7857], ["O", 0.1797, 0.3318, 0.956], ["O", 0.8466, 0.0556, 0.8431], ["Zr", 0.5075, 0.18, 0.6944], ["O", 0.7618, 0.2583, 0.8456], ["O", 0.9776, 0.8894, 0.9085], ["O", 0.0085, 0.4735, 0.9581], ["O", 0.6905, 0.9154, 0.7239], ["O", 0.184, 0.3444, 0.669], ["Zr", 0.8691, 0.9735, 0.9368], ["Zr", 0.3072, 0.8111, 0.9339], ["Zr", 0.0214, 0.2758, 0.7001], ["O", 0.32, 0.8045, 0.7229], ["Zr", 0.898, 0.2275, 0.8172], ["O", 0.2309, 0.1958, 0.8994], ["Zr", 0.3372, 0.359, 0.9254], ["O", 0.2836, 0.7162, 0.8516], ["O", 0.2628, 0.6094, 0.7878], ["Hf", 0.6194, 0.2701, 0.8126], ["O", 0.5059, 0.0111, 0.6698], ["Hf", 0.3727, 0.9302, 0.8627], ["O", 0.2126, 0.9771, 0.8562], ["O", 0.3915, 0.5322, 0.8379], ["Hf", 0.8587, 0.6609, 0.8497], ["O", 0.8402, 0.6661, 0.9586], ["O", 0.4837, 0.5169, 0.9581], ["Hf", 0.2415, 0.3612, 0.8135], ["Hf", 0.1358, 0.6566, 0.6999], ["Zr", 0.1591, 0.6862, 0.8091], ["O", 0.6898, 0.8393, 0.9619], ["Zr", 0.0795, 0.0501, 0.875], ["O", 0.4165, 0.312, 0.8225], ["Zr", 0.0095, 0.3326, 0.9323], ["O", 0.6125, 0.7347, 0.7938], ["O", 0.4754, 0.5552, 0.9012], ["O", 0.6094, 0.3497, 0.7237], ["O", 0.9775, 0.5247, 0.671], ["O", 0.3689, 0.2124, 0.955], ["Hf", 0.1142, 0.5337, 0.8754], ["O", 0.8715, 0.1517, 0.9575], ["Zr", 0.5074, 0.8619, 0.699], ["O", 0.6216, 0.4196, 0.784], ["Zr", 0.4464, 0.6868, 0.7677], ["O", 0.4129, 0.749, 0.9052], ["Zr", 0.5138, 0.1693, 0.9334], ["O", 0.9345, 0.1172, 0.901], ["O", 0.4983, 0.5124, 0.6688], ["O", 0.0839, 0.3993, 0.8378], ["O", 0.1466, 0.4829, 0.7126], ["O", 0.6888, 0.4495, 0.8426], ["Zr", 0.7916, 0.8232, 0.6986], ["O", 0.1514, 0.1698, 0.836], ["O", 0.6659, 0.2924, 0.9594], ["O", 0.6871, 0.8693, 0.9044], ["O", 0.8033, 0.6765, 0.805], ["O", 0.5536, 0.911, 0.8576], ["O", 0.7562, 0.6581, 0.728], ["O", 0.8703, 0.192, 0.6711], ["O", 0.9375, 0.8682, 0.848], ["Zr", 0.5745, 0.5366, 0.8138], ["O", 0.8243, 0.0337, 0.7864], ["Zr", 0.9355, 0.7445, 0.758], ["O", 0.3322, 0.6833, 0.6721], ["Zr", 0.0273, 0.1055, 0.7608], ["O", 0.9002, 0.183, 0.7375], ["O", 0.6652, 0.6983, 0.8491], ["Zr", 0.7778, 0.5138, 0.6998], ["O", 0.4104, 0.4747, 0.7812], ["O", 0.4644, 0.6723, 0.7232], ["O", 0.6455, 0.8322, 0.6698], ["O", 0.7468, 0.224, 0.7878], ["O", 0.1441, 0.882, 0.7402], ["Hf", 0.7305, 0.0429, 0.8804], ["Zr", 0.8098, 0.872, 0.8141], ["O", 0.6651, 0.3391, 0.6693], ["Zr", 0.7038, 0.0644, 0.7544], ["O", 0.9766, 0.9646, 0.6725], ["Zr", 0.9741, 0.7207, 0.9267], ["O", 0.3492, 0.1151, 0.7272], ["O", 0.553, 0.0603, 0.7254], ["O", 0.9604, 0.6122, 0.7233], ["O", 0.1161, 0.1676, 0.7185], ["O", 0.0115, 0.6452, 0.7811], ["O", 0.4626, 0.9836, 0.959], ["O", 0.1844, 0.4388, 0.9033], ["Zr", 0.1485, 0.0034, 0.7026], ["O", 0.0105, 0.614, 0.8442], ["Zr", 0.3524, 0.9575, 0.755], ["Zr", 0.7293, 0.3653, 0.8833], ["O", 0.1334, 0.6928, 0.9054], ["O", 0.0134, 0.9905, 0.9628], ["O", 0.9481, 0.9178, 0.7291]]}, "definitions": "The barrier for holes is the channel's valence edge less the insulator's, and that for electrons is the insulator's conduction edge less the channel's. By our own rule, the glass's valence edge passes over one filled level for every 20 anions, which in oxides usually puts it 0.2 to 0.7 eV under the highest, and with nitrogen can put it further. Its conduction edge passes over up to as many empty levels that are spread over fewer than ten atoms.", "notes_on_the_results": {"known_limit": "Against 12 measured cases on GaN and SiC, ten of this method's conduction edges were within about 0.8 eV, as often high as low. MgO's was about 3 eV too low, and that of an oxide of Al and Ti 1.5 eV too high. So a change in the barrier for electrons between insulators was no better than predicting none. "}, "run_times": ["r²SCAN and HSE06 on the channel's crystal (4 atoms): 11 s on 16 vCPUs (Intel Xeon).", "melt, quench and vibrations of the glass with PET-MAD, 6 runs (105 atoms): 776 to 2,480 s each on 4 vCPUs (AMD EPYC, Intel Xeon).", "r²SCAN relaxation of the glass in the DFT code, 6 runs (105 atoms): 126 to 591 s each on 16 vCPUs (AMD EPYC, Intel Xeon).", "levels of the glass in the DFT code, once with HSE06 and twice with dielectric-dependent PBE0, 6 runs (105 atoms): 230 to 538 s each on 16 vCPUs (AMD EPYC, Intel Xeon).", "melt and quench of the insulator on the channel with PET-MAD, 10 runs (282 atoms): 993 to 2,951 s each on 16 vCPUs (AMD EPYC).", "r²SCAN relaxation of the stack in the DFT code, 10 runs (372 atoms): 330 to 698 s each on 16 vCPUs (AMD EPYC, Intel Xeon)."]}